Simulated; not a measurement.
{"formula": "V6AlSb", "space_group": "Pm-3", "property": "electric field gradients and quadrupole couplings", "method": {"name": "r²SCAN", "program": "dft", "known_error": "In our tests on 74 crystals, none a known magnet or with a U, 83 quadrupole couplings lay typically 10% from the measured ones, but small ones can be far off, and in four salts with nearly degenerate d orbitals Fe's Mössbauer splittings were mostly 1.6 to 3 times too large."}, "notes": ["The gradients are for atoms at rest. Vzz is the tensor's principal value of largest size. A coupling is the size of eQVzz/h, for the isotope's tabulated quadrupole moment Q (Stone, IAEA, INDC(NDS)-0833, 2021).", "Spin–orbit coupling is left out, which can move the gradients at and beside Sb. In our tests it moved some heavy elements' by next to nothing, and Bi's in Bi₂Se₃ by over half.", "The gradients are those of the magnetic state, whose order, uneven filling of the orbitals or slight distortion can give a site a gradient or an asymmetry that the structure's symmetry forbids. Where it makes a site's atoms differ, the largest is given. An NQR line leaves out the hyperfine field of that order, which would split it."], "caution": "The crystal's structure or ground state is in some doubt; see the notes after the results.", "structure": {"cell": {"a": 4.851}, "sites": [["V", "6f", 0.236, 0, 0.5], ["Al", "1a", 0, 0, 0], ["Sb", "1b", 0.5, 0.5, 0.5]], "relaxed_in": "r²SCAN", "starting_structure": "a calculated one from the Materials Project"}, "values": {"sites": {"V": {"Vzz_1e21_V_per_m2": -3.11, "asymmetry": 0.03, "Vzz_axis": "along ⟨100⟩", "isotope": "51V", "quadrupole_coupling_size_MHz": 3.91, "highest_NQR_line_MHz": 0.839}, "Al": {"Vzz_1e21_V_per_m2": 0.0}, "Sb": {"Vzz_1e21_V_per_m2": 0.0}}}, "ground_state": {"method": "r²SCAN", "program": "dft", "energy_above_hull_meV_per_atom": 62, "magnetic_order": "ferromagnetic"}, "notes_on_the_results": {"notes": ["Among the atoms of V, Vzz lies along 3 different directions.", "By Löwdin's projections, V's d orbitals hold 4.07 electrons, and dxy + dx²−y² − (dxz + dyz)/2 − dz² is +0.02, with z along the axis of Vzz. These counts move charge from anions to cations, so they compare only between sites with like neighbours, and to about 0.03 electron. A positive imbalance makes Vzz more positive, but uneven p orbitals, which aren't counted, often outweigh it.", "The remaining notes are on the crystal's structure and ground state.", "DFT often gives a metal weak moments that the real one lacks, so this one's may not be real."]}, "run_times": {"this_property": ["r²SCAN single point with electric field gradients, 2 runs (8 atoms, spin-polarised): 23 s (13×13×13 k-mesh) and 34 s (3,456 k-points) on 16 vCPUs (AMD EPYC).", "r²SCAN single point (8 atoms, 864 k-points, spin-polarised): 41 s on 4 vCPUs (AMD EPYC).", "Together these used 18 vCPU-minutes."]}}